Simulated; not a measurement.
{"formula": "ScZr6Rh2", "space_group": "C2/m", "property": "relaxed structure and formation energy", "method": {"name": "r²SCAN", "program": "dft", "known_error": "On alloys and other crystals with few anions or none in our tests, it missed measured formation enthalpies by 0.05 eV per atom and volumes by 1.5% on average. Its competing phases and elements may have used any of our builds. Put on one zero, their energies agreed within 0.13 meV per atom in nine of ten, but about one magnetic run in fifty ended in another state."}, "notes": ["A learned potential took the relaxation's first steps, and DFT finished it. No distortion of lower symmetry was looked for, except any that an order of spins or orbitals brings, so the crystal may be unstable against one.", "The hull is built from a list of measured and predicted phases of these elements, in the same method. Most of those were relaxed by a learned potential and then loosely by DFT, which in a few left the potential's cell as it was.", "In our tests the cohesive energies of 22 transition metals missed by 0.4 eV per atom on average, and a compound carries its elements' errors in proportion.", "The states at the Fermi level are averaged over about 0.1 eV.", "A label such as Zr1 counts that element's sites, in the structure's order.", "The formation energy is relative to hcp Sc (ferromagnetic in r²SCAN, unlike the real metal; the moments lower that metal by about 40 meV per Sc atom), ω-Zr (lower in r²SCAN than its usual form) and fcc Rh.", "Our list of phases has no other structure of this formula, so none was compared."], "structure": {"cell": {"a": 10.994, "b": 3.399, "c": 10.453, "beta": 108.29}, "sites": [["Sc", "2a", 0, 0, 0], ["Zr", "4i", 0.0189, 0, 0.3239], ["Zr", "4i", 0.311, 0, 0.1227], ["Zr", "4i", 0.3267, 0, 0.4275], ["Rh", "4i", 0.3382, 0, 0.7831]], "relaxed_in": "r²SCAN", "before_relaxation": {"source": "a calculated one from the Alexandria database", "space_group": "C2/m", "cell": {"a": 11.045, "b": 3.388, "c": 10.466, "beta": 108.54}, "sites": [["Sc", "2a", 0, 0, 0], ["Zr", "4i", 0.0154, 0, 0.3268], ["Zr", "4i", 0.3144, 0, 0.1207], ["Zr", "4i", 0.3253, 0, 0.4269], ["Rh", "4i", 0.3404, 0, 0.7847]]}}, "values": {"formation_energy_eV_per_atom": -0.384, "energy_above_hull_meV_per_atom": 52, "cohesive_energy_eV_per_atom": 5.83, "band_gap_eV": 0.0, "states_at_fermi_level_per_eV_per_atom": 0.93, "unenhanced_sommerfeld_coefficient_mJ_per_K2_per_mol_of_atoms": 2.18, "density_g_per_cm3": 7.15, "volume_Å3_per_atom": 20.6, "magnetic_order": "none", "dimensions_of_bonding": 3, "is_polar": false, "nearest_neighbours_Å": {"Zr–Rh": 2.75, "Sc–Rh": 2.94}, "neighbours": {"Sc": "4 Rh at 2.94 Å, 8 Zr (4 at 3.24, 2 at 3.25 and 2 at 3.33 Å) and 2 Sc at 3.40 Å", "Zr1": "2 Rh at 2.78 Å (75° apart), 9 Zr at 3.09 to 3.40 Å and 1 Sc at 3.33 Å", "Zr2": "2 Rh at 2.75 Å, 7 Zr at 3.02 to 3.40 Å and 3 Sc (2 at 3.24 and 1 at 3.25 Å)", "Zr3": "2 Rh at 2.92 Å and 11 Zr at 3.10 to 3.63 Å", "Rh": "6 Zr (2 at 2.75, 2 at 2.78 and 2 at 2.92 Å) and 2 Sc at 2.94 Å"}, "shortest_distances_of_other_pairs_Å": {"Rh–Rh": 3.4}, "lowest_mixture_of_other_formulas": [{"formula": "Zr", "share_of_atoms": 0.407}, {"formula": "Zr7Rh3", "space_group": "P6_3mc", "share_of_atoms": 0.37, "formation_energy_eV_per_atom": -0.532, "structure_is_from": "Alexandria"}, {"formula": "ScRh", "space_group": "Pm-3m", "share_of_atoms": 0.222, "formation_energy_eV_per_atom": -1.075, "structure_is_from": "the Materials Project"}], "energy_above_that_mixture_meV_per_atom": 52}, "notes_on_the_results": {"notes": ["No lower state came from starting with parallel or opposed spins."]}, "run_times": {"relaxation_and_ground_state": ["The learned potential PET-MAD, first guess at the structure, which DFT may not use (9 atoms): 17 s on 4 vCPUs (AMD EPYC).", "r²SCAN single point, 2 runs (9 atoms): 11 s (225 k-points, light settings) and 16 s (54 k-points, spin-polarised) on 4 vCPUs (AMD EPYC).", "r²SCAN single point, 20 runs (9 atoms): from 8 s to 15 s (both of those: 225 k-points, spin-polarised, light settings) on 16 vCPUs (AMD EPYC), summing to 3.8 min.", "r²SCAN relaxation (9 atoms, 225 k-points, 6 steps): 17 s on 16 vCPUs (AMD EPYC).", "r²SCAN single point with band energies (9 atoms, 240 k-points, bands at 333 k-points): 18 s on 16 vCPUs (AMD EPYC).", "Together these used 72 vCPU-minutes."]}}